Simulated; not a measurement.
{"formula": "CrCo6Ga5", "space_group": "Cmmm", "property": "magnetic moments under pressure", "method": {"name": "r²SCAN, from cells of slightly less and more volume with the shape and atoms relaxed, at 0 K", "program": "dft", "known_error": "In our tests of r²SCAN on three strongly magnetic metals, the net moment's fall with pressure was within 12% of the measured one in two of them, but three times too small in YFe₂, and in 29 crystals whose d ln m/d ln V was 1 or more, another meta-GGA found no magnetic order in half, and typically differed by a factor of two in the rest."}, "notes": ["The remaining notes are on the crystal's structure and ground state.", "r²SCAN puts the magnetic metals Cr, Fe and Co too low in energy beside many of their compounds, so one that has been made can seem unstable, most of all where that element is among its competing phases.", "r²SCAN can give a metal moments that are too large, or that the real one lacks, and can choose the wrong order."], "structure": {"cell": {"a": 4.083, "b": 12.258, "c": 5.586}, "sites": [["Cr", "2a", 0, 0, 0], ["Co", "4l", 0, 0.5, 0.2543], ["Co", "8n", 0, 0.168, 0.2502], ["Ga", "2d", 0, 0, 0.5], ["Ga", "4i", 0, 0.3384, 0], ["Ga", "4j", 0, 0.3336, 0.5]], "relaxed_in": "r²SCAN", "starting_structure": "a calculated one from the Alexandria database"}, "values": {"log_moment_slope_with_log_volume": 1.9, "hydrostatic_bulk_modulus_GPa": 182}, "ground_state": {"method": "r²SCAN", "program": "dft", "energy_above_hull_meV_per_atom": 20, "magnetic_order": "antiferromagnetic"}, "notes_on_the_results": {"notes": ["With 2% less and more volume (steps of 0.02 in ln V), and the shape and atoms relaxed, in the same magnetic order, the pressure changes by +3.83 and −3.45 GPa, which is a bulk modulus of 182 GPa. Each 1% of volume changes a by 0.35%, b by 0.36% and c by 0.29%.", "The integral of the spin density's size, which is 0.65 μB per atom, changes by −3.71% when squeezed and by +3.90% when stretched, so d ln m/d ln V is 1.90."]}, "run_times": {"this_property": ["r²SCAN relaxation in a fixed cell, 8 runs (24 atoms, 288 k-points, spin-polarised): from 32 s to 2.2 min (both of those: 3 steps) on 16 vCPUs, summing to 9.2 min."]}}